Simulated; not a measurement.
{"formula": "Mn3V2Si3O12", "space_group": "P-1", "property": "a calculation that gave no result", "of": {"calculation": "magnetocrystalline anisotropy", "settings": {"functional": "r2SCAN", "self-consistent": false}}, "method": {"name": "magnetocrystalline anisotropy, for the crystal as relaxed in r²SCAN+U (U = 1.7 eV on Mn and 1 eV on V)", "program": "dft"}, "notes": ["The remaining notes are on the crystal's structure and ground state.", "In our tests on oxides, the gap in r²SCAN with a U missed measured ones by 0.5 eV on average, and was about as often too wide as too narrow.", "r²SCAN+U can choose the wrong magnetic order, or give one to a crystal that really has none.", "With a U, an order of the d orbitals can distort a crystal far more than it really does."], "caution": "The crystal's structure or ground state is in some doubt; see the notes after the results.", "structure": {"cell": {"a": 10.243, "b": 10.262, "c": 10.265, "alpha": 109.62, "beta": 109.26, "gamma": 109.45}, "sites": [["Mn", "2i", 0.1242, 0.374, 0.247], ["Mn", "2i", 0.1272, 0.7504, 0.3731], ["Mn", "2i", 0.2496, 0.6283, 0.8714], ["Mn", "2i", 0.2512, 0.1251, 0.3751], ["Mn", "2i", 0.3722, 0.1276, 0.7509], ["Mn", "2i", 0.3749, 0.2517, 0.1254], ["V", "1a", 0, 0, 0], ["V", "1b", 0, 0, 0.5], ["V", "1c", 0, 0.5, 0], ["V", "1d", 0.5, 0, 0], ["V", "1e", 0.5, 0.5, 0], ["V", "1f", 0.5, 0, 0.5], ["V", "1g", 0, 0.5, 0.5], ["V", "1h", 0.5, 0.5, 0.5], ["Si", "2i", 0.1254, 0.2501, 0.8752], ["Si", "2i", 0.126, 0.8753, 0.7509], ["Si", "2i", 0.2492, 0.8749, 0.1249], ["Si", "2i", 0.2497, 0.3748, 0.625], ["Si", "2i", 0.3748, 0.625, 0.2501], ["Si", "2i", 0.3749, 0.7491, 0.6246], ["O", "2i", 0.0145, 0.8941, 0.3073], ["O", "2i", 0.0147, 0.1189, 0.2078], ["O", "2i", 0.0879, 0.3946, 0.8793], ["O", "2i", 0.0887, 0.6944, 0.7119], ["O", "2i", 0.1051, 0.6924, 0.9855], ["O", "2i", 0.1059, 0.4134, 0.6205], ["O", "2i", 0.1205, 0.211, 0.0161], ["O", "2i", 0.1231, 0.9122, 0.6071], ["O", "2i", 0.1926, 0.6046, 0.4853], ["O", "2i", 0.1944, 0.5902, 0.2113], ["O", "2i", 0.2074, 0.0149, 0.1188], ["O", "2i", 0.2073, 0.1925, 0.5866], ["O", "2i", 0.2891, 0.9127, 0.3057], ["O", "2i", 0.2925, 0.38, 0.4856], ["O", "2i", 0.3057, 0.2882, 0.9098], ["O", "2i", 0.3082, 0.015, 0.8964], ["O", "2i", 0.3795, 0.4843, 0.2897], ["O", "2i", 0.38, 0.8932, 0.5865], ["O", "2i", 0.3939, 0.5135, 0.8073], ["O", "2i", 0.3937, 0.8794, 0.0869], ["O", "2i", 0.4112, 0.7883, 0.805], ["O", "2i", 0.4133, 0.6211, 0.1061], ["O", "2i", 0.4845, 0.1924, 0.6053], ["O", "2i", 0.4845, 0.2921, 0.3809]], "relaxed_in": "r²SCAN+U (U = 1.7 eV on Mn and 1 eV on V)", "starting_structure": "a calculated one from the Materials Project"}, "ground_state": {"method": "r²SCAN+U", "program": "dft", "energy_above_hull_meV_per_atom": 14, "magnetic_order": "ferromagnetic", "kind_of_order_is_decided_in_this_method": false}, "notes_on_the_results": {"notes": ["No orbital moments are given, since the spins' response to spin–orbit coupling comes out unstable. By its cubic symmetry the crystal has no anisotropy of second order. An unstable response may be the method's fault, or the calculated collinear order may be no minimum.", "The remaining notes are on the crystal's structure and ground state.", "The crystal's structure is within 0.1 Å of space group Ia-3d.", "The crystal's relaxation began in space group Ia-3d with 80 atoms in the primitive cell, and didn't keep that symmetry.", "The magnetic order is undecided, since the lowest states are too close to rank with confidence."]}, "run_times": {"this_calculation": ["r²SCAN single point with force-theorem magnetic anisotropy, stopped by an error, 2 runs (80 atoms, 18 k-points, spin-polarised): 7.1 to 7.3 min each on 16 vCPUs (AMD EPYC).", "r²SCAN single point with force-theorem magnetic anisotropy, stopped by an error (80 atoms, 18 k-points, spin-polarised): 12 min on 32 vCPUs (AMD EPYC).", "Together these used 10 vCPU-hours."]}}